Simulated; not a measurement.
{"fragment": "Hf(N(CH3)2)3(NH2)Cp", "formula": "HfC11H25N4", "abbreviations": {"Cp": "cyclopentadienyl, C5H5"}, "face": "HfN(100)", "about": "Part of a network of reactions for the thermal atomic layer deposition of HfN on itself. The slab was cut from the crystal at rev-vdW-DF2's lattice (a = 4.529 Å), and is 6.9 Å thick, with its lowest 50% of atoms held and Hf and N outermost. In rev-vdW-DF2 it had the lowest surface energy of 6 endings with the film's own formula, of 6 low-index faces that aren't polar, each in its smallest cell. In rev-vdW-DF2's tests of this slab with Cl, CO and an adatom, a finer k-mesh than the energies' moved an energy of adsorption by up to 0.02 eV (1.1%), a wider cell (where the site was the same) by 0.01 eV (0.6%), and more held layers by 0.07 eV (3.0%), where the percentages are of those energies' mean size. Its low work function can bring the program's warning of density in the vacuum, but 7.5 Å more vacuum moved the energies of NH₃, NH₂ and Br by at most 0.001 eV (0.1% of their binding). Vibrations are taken on a rigid slab, so by the reduced mass the stretch of a bond to one of its N, other than H's, can be a quarter or more too low.", "method": "Plane-wave PAW DFT. rev-vdW-DF2 made the structures and vibrations, from starts that learned potentials proposed, and r²SCAN+rVV10, optB88-vdW and RPBE are single points on those structures. optB88-vdW is close kin to rev-vdW-DF2, so their agreement shows little, and RPBE has no dispersion, so it binds large fragments too weakly. A star marks what is adsorbed. Each fragment is alone in its cell on a clean face, where a film that grows is crowded and rough. Energies are electronic, with no zero-point energy unless they say so. The slab is Hf60N60, with its lowest 60 atoms held, in a cell of 1.54 nm² by 27.5 Å, with a dipole correction. Its k-mesh is 2×2 shifted for structures and 3×3 shifted for energies, which are extrapolated from a Gaussian smearing of 0.2 eV. Each energy had a search for lower electronic states. rev-vdW-DF2's also tested for a magnet, and the other methods have spin only where it found one. Free molecules and solids were relaxed in rev-vdW-DF2 too, in cells and meshes of their own, and each method has one cutoff for them and the slab. Atoms count as bonded within 1.22 times the sum of their covalent radii plus 0.1 Å, and hollows of different stacking aren't told apart. Wavenumbers are with the slab held still, so by the reduced mass the stretch of a bond to one of its atoms is too low, by up to about half where that atom is much the lighter.", "search": "The learned potential PET-MAD relaxed 112 starts, which were made by docking it at random sites. It then tried 96 changes to the lowest. Another learned potential relaxed 144 more starts. DFT relaxed 2 of the proposed structures.", "known_errors": ["Against 9 binding energies of H, O and small molecules on Ru, Rh and Ir, derived from measurements, the mean absolute error was 0.33 eV (29% of the mean size) in rev-vdW-DF2, 0.49 (43%) in r²SCAN+rVV10, 0.33 (29%) in optB88-vdW and 0.29 (25%) in RPBE. In rev-vdW-DF2, all of them were too strong. RPBE's error is mostly that of NH₃ and two alkanes, which it binds too weakly or not at all. In rev-vdW-DF2, 7 differences between them of over 0.2 eV (0.61 on average) were 25% off, and 100% had the right sign. So rev-vdW-DF2 missed our pass mark (0.2 eV and 25%, with differences under 50% off and 85% right in sign). Trends between faces are barely tested. No measured case had a halogen, a precursor or a large ligand, or was on Mo or a compound.", "In all 26 whole reactions that were checked against tabulated enthalpies (of metal halides, carbonyls and RuO₄), all four methods put the way from the gaseous precursor to the film too far uphill, by a mean 1.6 to 1.9 eV a molecule (47% to 57% of the mean size). Their spread doesn't show this error, and how it's shared among the steps is unknown.", "A random 75 early fragments were searched again, about three times as hard and from another seed. In rev-vdW-DF2 that found a state over 0.1 eV lower (3% of a mean formation energy) in 6 of them, by at most 0.8 eV. The larger ones among them had had about 50 to 65 starts on PET-MAD, where later ones have 112."], "first_starts_that_became_something_else_on_PET-MAD": {"Hf(N(CH3)2)2(NH2)(Cp)* + N(CH3)2*": 39, "Hf(N(CH3)2)3(NH2)* + (Cp)*": 21, "Hf(N(CH3)2)3(Cp)* + NH2*": 5}, "formation_energy_eV": {"reaction": "Hf(solid) + 11 CH4(g) + 4 NH3(g) → Hf(N(CH3)2)3(NH2)(Cp)* + 15.5 H2(g)", "rev-vdW-DF2": 4.97, "r²SCAN+rVV10": 5.34, "optB88-vdW": 4.22, "RPBE": 11.06, "range": "6.84 eV, 107% of their mean size (1.12 eV without RPBE)", "signs": "agree"}, "in_rev-vdW-DF2": {"bonded": "Hf to 4 Hf and 1 N; N to 1 Hf (×4)", "bonds_to_the_slab_Å": {"Hf1–N(s)": [2.35], "Hf1–Hf(s)": [3.42, 3.46, 3.46, 3.52], "N6–Hf(s)": [2.29], "N15–Hf(s)": [2.32], "N24–Hf(s)": [2.25], "N39–Hf(s)": [2.27]}, "own_bonds_Å": {"Hf1–N6": 2.5, "C2–N6": 1.46, "N6–C7": 1.48, "Hf1–N15": 2.41, "C11–N15": 1.47, "N15–C16": 1.47, "Hf1–N24": 2.68, "C20–N24": 1.47, "N24–C25": 1.46, "Hf1–C29": 2.57, "Hf1–C31": 2.56, "C29–C31": 1.42, "Hf1–C33": 2.62, "C31–C33": 1.42, "Hf1–C35": 2.65, "C33–C35": 1.41, "Hf1–C37": 2.63, "C29–C37": 1.41, "C35–C37": 1.41, "Hf1–N39": 2.23}, "bader_charge_e": -1.16, "bader_charges_e": {"Hf1": 2.17, "C2": 0.32, "N6": -1.17, "C7": 0.29, "C11": 0.29, "N15": -1.18, "C16": 0.31, "C20": 0.29, "N24": -1.17, "C25": 0.31, "C29": -0.16, "C31": -0.17, "C33": -0.13, "C35": -0.13, "C37": -0.12, "N39": -1.29}, "work_function_eV": {"clean": 2.87, "with_it": 2.68}, "d_band_centre_of_the_bonded_atoms_when_clean_eV": 1.44, "largest_move_of_a_slab_atom_Å": 0.28, "wavenumbers_cm-1": "60 61 68 77 83 102 108 117 128 140 156 162 177 193 194 212 218 234 240 242 261 266 272 277 294 300 309 337 345 351 371 410 418 434 450 461 472 491 517 528 582 593 643 720 773 788 803 835 838 877 889 891 897 899 1001 1005 1007 1010 1022 1048 1052 1053 1062 1065 1072 1076 1079 1100 1105 1108 1143 1172 1179 1182 1251 1342 1357 1361 1373 1378 1380 1391 1391 1398 1405 1409 1420 1433 1434 1435 1439 1444 1449 1451 1460 1463 1486 1525 2667 2696 2730 2767 2815 2854 2865 2871 2884 2885 2900 2903 2962 3025 3029 3038 3098 3128 3135 3151 3164 3168 3177 3365 3420", "poses_and_their_eV_above_it_on_the_structures_mesh": [["Hf to 4 Hf and 1 N; N to 1 Hf (×4)", 0.0], ["N to 1 Hf (×3); C to 1 Hf; H to 1 Hf", 0.74]], "structure_Å": "Hf1 0.00 0.00 2.62; C2 -2.99 -1.77 2.67; H3 -3.45 -0.85 2.29; H4 -3.59 -2.63 2.26; H5 -3.15 -1.84 3.76; N6 -1.58 -1.90 2.29; C7 -1.19 -3.21 2.85; H8 -1.18 -3.22 3.96; H9 -1.91 -3.99 2.53; H10 -0.20 -3.52 2.50; C11 2.31 2.37 2.87; H12 2.92 1.49 2.70; H13 2.29 2.57 3.96; H14 2.80 3.26 2.41; N15 0.95 2.19 2.32; C16 0.23 3.40 2.72; H17 0.78 4.31 2.38; H18 0.15 3.51 3.82; H19 -0.78 3.45 2.28; C20 3.66 -0.74 2.59; H21 3.81 -0.60 3.69; H22 3.88 0.23 2.11; H23 4.46 -1.46 2.28; N24 2.34 -1.26 2.24; C25 2.36 -2.62 2.77; H26 3.18 -3.22 2.29; H27 1.41 -3.14 2.59; H28 2.58 -2.65 3.86; C29 1.25 -0.08 4.87; H30 2.34 -0.07 4.85; C31 0.41 -1.23 4.84; H32 0.74 -2.26 4.80; C33 -0.93 -0.78 4.95; H34 -1.80 -1.42 5.00; C35 -0.93 0.62 5.03; H36 -1.80 1.26 5.12; C37 0.42 1.06 4.99; H38 0.75 2.08 5.09; N39 -1.88 1.14 2.27; H40 -1.86 2.08 2.68; H41 -2.68 0.70 2.71; Hf(s) 1.91 -1.16 0.03; Hf(s) -1.23 -1.92 0.02; Hf(s) -2.02 1.20 0.01; Hf(s) 1.11 1.98 0.01; N(s) -0.04 0.02 0.28"}, "run_times": ["a search for a fragment's poses with the learned potential PET-MAD (161 atoms): 2,799 s on 16 vCPUs (Intel Xeon).", "relaxations with a learned potential, and not DFT (161 atoms): 56 s on one shared H100.", "rev-vdW-DF2 relaxation of a slab, 3 runs (120 to 161 atoms): 125 to 2,632 s each on 16 vCPUs (AMD EPYC, Intel Xeon).", "a run of the DFT code that needed more memory, 2 runs (120 to 161 atoms): 345 to 491 s each on 16 vCPUs (AMD EPYC, Intel Xeon).", "rev-vdW-DF2 single point on a slab, with a search for lower electronic states, 2 runs (120 to 161 atoms): 580 to 1,102 s each on 32 vCPUs (AMD EPYC, Intel Xeon).", "r²SCAN+rVV10 single point on a slab, with a search for lower electronic states, 2 runs (120 to 161 atoms): 934 to 994 s each on 16 vCPUs (AMD EPYC, Intel Xeon).", "optB88-vdW single point on a slab, with a search for lower electronic states, 2 runs (120 to 161 atoms): 293 to 323 s each on 16 vCPUs (Intel Xeon).", "RPBE single point on a slab, with a search for lower electronic states, 2 runs (120 to 161 atoms): 226 to 306 s each on 16 vCPUs (AMD EPYC, Intel Xeon).", "rev-vdW-DF2 single point on a slab, with a search for lower electronic states (120 atoms): 122 s on 16 vCPUs (AMD EPYC).", "rev-vdW-DF2 force constants of an adsorbate by finite differences in the DFT code, 7 runs (161 atoms): 1,578 to 6,259 s each on 16 vCPUs (AMD EPYC, Intel Xeon)."]}